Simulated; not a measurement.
{"formula": "CsRbCu2ZrSe4", "space_group": "P2", "property": "refractive index and optical absorption", "method": {"name": "r²SCAN+rVV10 by independent particles, moved to HSE06's gap, without excitons, local fields, phonons or spin–orbit coupling", "program": "dft", "known_error": "In our tests on 54 crystals with direct gaps over 1.2 eV, it missed the refractive index measured below the gap by 3% on average, while Abbe numbers were about a quarter too high, and absorption near the edge was often only half the measured."}, "notes": ["The onsets share the error of HSE06's gap. In our tests on nine compounds of Cu with an early transition metal, HSE06 was usually too wide, by 0.3 eV on average, and in two such oxides of Ag it was within 0.25.", "Coordinates of k are in the reciprocal axes of the conventional cell.", "The remaining notes are on the crystal's structure and ground state.", "r²SCAN+rVV10 puts Cu's and Ag's filled d levels too high, so such a compound's gap is typically 0.6 to 1.1 eV too narrow, and can close."], "structure": {"cell": {"a": 5.895, "b": 5.897, "c": 7.626, "beta": 112.33}, "sites": [["Cs", "1a", 0, 0, 0], ["Rb", "1c", 0.5, 0.4851, 0], ["Cu", "1b", 0, 0.7427, 0.5], ["Cu", "1d", 0.5, 0.2419, 0.5], ["Zr", "1d", 0.5, 0.7412, 0.5], ["Se", "2e", 0.1492, 0.4881, 0.3048], ["Se", "2e", 0.3427, 0.995, 0.6958]], "relaxed_in": "r²SCAN+rVV10", "starting_structure": "a calculated one from the Open Quantum Materials Database"}, "values": {"refractive_index_at_long_wavelengths": 2.35, "electronic_permittivity": 5.51, "refractive_index_at_589_nm": 2.51, "refractive_index_at_589_nm_by_polarisation": {"perpendicular to the ab plane": 2.39, "along b": 2.57, "along a": 2.57}, "birefringence_at_long_wavelengths": 0.144, "birefringence_at_589_nm": 0.185, "abbe_number": 9.9, "onset_of_direct_absorption_at_1_per_μm_eV": 3.02, "onset_above_band_gap_eV": 0.38, "onset_of_direct_absorption_at_10_per_μm_eV": 3.5, "direct_absorption_at_589_nm_per_μm": 0, "efficiency_of_an_ideal_solar_cell_0.5_μm_thick_by_direct_absorption_percent": 3.7}, "ground_state": {"method": "r²SCAN+rVV10", "program": "dft", "energy_above_hull_meV_per_atom": 21, "magnetic_order": "none"}, "notes_on_the_results": {"notes": ["Every transition is moved up by 0.79 eV, which makes the least direct gap 3.00 eV, as in HSE06. The band gap in HSE06 is 2.64 eV, and without phonons nothing is absorbed between the two.", "The transition across r²SCAN+rVV10's least direct gap, at the zone-boundary point k = (0, 0, 0.5), is allowed: its Kane energy 2|p|²/m is 1.63 eV, as a mean over polarisations. That is summed over the 2 transitions within about 0.03 eV of the lowest.", "Some polarisation reaches 1 per μm at 3.01 eV, and at 3.11 eV all of them do, a spread of 0.11 eV. The first polarisation lies along a and the last perpendicular to the ab plane, 89° apart.", "Up to 10 eV, the mean ε₂, smoothed by 0.1 eV, has peaks of 7.2 at 4.4 eV, 6.9 at 6.5 eV and 5.6 at 8.2 eV.", "Sunlight (AM1.5G) offers 4.6 mA/cm² above the band gap of 2.64 eV, of which a film 500 nm thick on a mirror, with no reflection at its front, absorbs 1.7 by direct transitions. With only the radiative loss of a perfect absorber with that gap, a film's efficiency would be 3.7%. With so indirect a gap a real film also absorbs with a phonon's help, as silicon does, and could be far more efficient."]}, "run_times": {"this_property": ["HSE06 single point with band energies (9 atoms, 36 k-points, bands at 6 k-points): 34 s on 16 vCPUs (Intel Xeon).", "r²SCAN+rVV10 single point with independent-particle optics (9 atoms, 72 k-points, 36-point k-mesh for the optics, 116 bands, k·p interpolation between the k-points): 97 s on 4 vCPUs (Intel Xeon).", "r²SCAN+rVV10 single point with independent-particle optics (9 atoms, 72 k-points, 1 k-point for the optics, 22 empty bands): 2.3 min on 4 vCPUs (Intel Xeon).", "Together these used 25 vCPU-minutes."]}}